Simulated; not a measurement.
{"formula": "Ba2Y(BO3)2Cl", "space_group": "P2_1/m", "property": "elastic stiffness", "method": {"name": "r²SCAN, from the stresses under strains of about 1% with the atoms relaxed, at 0 K", "program": "dft", "known_error": "In our tests of r²SCAN on semiconductors and insulators without moments, the bulk modulus was typically 6% from the measured one (167 crystals), and the shear modulus 4%, mostly too high (57)."}, "notes": ["The constants are the independent ones, in Voigt's notation, with x along a and y in the plane of a and b.", "The first three moduli are a polycrystal's, as Hill's means of Reuss's and Voigt's bounds, and they give the sound speeds and the Debye temperature. The hydrostatic bulk modulus is a single crystal's, in the limit of zero pressure. The minimum conductivity is Cahill's estimate of what vibrations alone would carry in the same solid fully disordered, at high temperature, and isn't the crystal's.", "An elastically stable crystal can still have unstable vibrations.", "The remaining notes are on the crystal's structure and ground state.", "The gap in r²SCAN is typically 20 to 30% too narrow, by our tests."], "values": {"bulk_modulus_GPa": 75.9, "shear_modulus_GPa": 32.3, "young_modulus_GPa": 84.7, "poisson_ratio": 0.31, "elastically_stable": true, "elastic_constants_GPa": {"C11": 176, "C12": 43.9, "C13": 54.3, "C22": 157, "C23": 56.5, "C33": 85.2, "C44": 27.8, "C55": 26.9, "C66": 41.6, "C15": -13.9, "C25": -9.1, "C35": -7.9, "C46": -18.1}, "density_g_per_cm3": 4.47, "hydrostatic_bulk_modulus_GPa": 70.9, "bulk_modulus_bounds_GPa": [70.9, 80.9], "shear_modulus_bounds_GPa": [27.7, 36.8], "universal_anisotropy_index": 1.8, "bulk_over_shear_modulus": 2.35, "young_moduli_along_x_y_z_GPa": [138, 119, 55.7], "linear_compressibilities_along_x_y_z_per_TPa": [2.71, 2.79, 8.61], "longitudinal_sound_speed_km_per_s": 5.16, "transverse_sound_speed_km_per_s": 2.69, "mean_sound_speed_km_per_s": 3.01, "debye_temperature_K": 355, "minimum_lattice_thermal_conductivity_W_per_m_K": 0.92}, "structure": {"cell": {"a": 6.436, "b": 5.308, "c": 11.31, "beta": 96.08}, "sites": [["Ba", "2e", 0.0923, 0.25, 0.2061], ["Ba", "2e", 0.3428, 0.25, 0.5751], ["Y", "2e", 0.3471, 0.25, 0.9131], ["B", "2e", 0.6237, 0.25, 0.2746], ["B", "2e", 0.7895, 0.25, 0.9269], ["O", "2e", 0.4758, 0.25, 0.3535], ["O", "2e", 0.9924, 0.25, 0.9059], ["O", "4f", 0.2913, 0.5278, 0.7624], ["O", "4f", 0.3247, 0.5303, 0.0656], ["Cl", "2e", 0.8509, 0.25, 0.5862]], "relaxed_in": "r²SCAN", "starting_structure": "a calculated one from the Materials Project"}, "ground_state": {"method": "r²SCAN", "program": "dft", "energy_above_hull_meV_per_atom": 0, "magnetic_order": "none"}, "run_times": {"this_property": ["r²SCAN relaxation in a fixed cell for the elastic constants, 9 runs (24 atoms, 48 k-points): from 10 s (1 step) to 28 s (6 steps) on 16 vCPUs (AMD EPYC), summing to 3.2 min."]}}